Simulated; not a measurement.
{"formula": "LiHoSe2", "space_group": "R-3m", "property": "relaxed structure and formation energy", "method": {"name": "r²SCAN", "program": "our DFT code", "known_error": "On compounds of trivalent lanthanides with 4f in the core in our tests, it missed measured volumes by 1.5% and five formation enthalpies by 0.1 eV per atom on average. Its competing phases and elements may have used one too. Put on one zero, their energies agreed within 0.13 meV per atom in nine of ten, but about one magnetic run in fifty ended in another state."}, "notes": ["A learned potential took the relaxation's first steps, and DFT finished it. No distortion of lower symmetry was looked for, except any that an order of spins or orbitals brings, so the crystal may be unstable against one.", "The hull is built from a list of measured and predicted phases of these elements, in the same method. Most of those were relaxed by a learned potential and then loosely by DFT, which in a few left the potential's cell as it was.", "Ho is calculated as trivalent, with its 4f electrons held in the core, so their moment and levels are left out. Its PAW file is pslibrary's, regenerated with an added f projector that was set by agreement with VASP.", "The gap in r²SCAN is typically 20 to 30% too narrow, by our tests."], "structure": {"cell": {"a": 4.036, "c": 19.444}, "sites": [["Li", "3a", 0, 0, 0], ["Ho", "3b", 0, 0, 0.5], ["Se", "6c", 0, 0, 0.2501]], "relaxed_in": "r²SCAN", "before_relaxation": {"source": "a calculated one from the Materials Project", "space_group": "R-3m", "cell": {"a": 4.036, "c": 19.331}, "sites": [["Li", "3a", 0, 0, 0], ["Ho", "3b", 0, 0, 0.5], ["Se", "6c", 0, 0, 0.2507]]}}, "values": {"formation_energy_eV_per_atom": -1.958, "energy_above_hull_meV_per_atom": 0, "band_gap_eV": 1.99, "gap_is_direct": false, "least_direct_gap_eV": 3.17, "density_g_per_cm3": 5.99, "volume_Å3_per_atom": 22.85, "magnetic_order_without_4f_moments": "none", "dimensions_of_bonding": 3, "is_polar": false, "nearest_neighbours_Å": {"Ho–Se": 2.84, "Li–Se": 2.84}, "neighbours": {"Li": "6 Se at 2.84 Å [LiSe₆ octahedron]", "Ho": "6 Se at 2.84 Å [HoSe₆ octahedron]", "Se": "3 Li at 2.84 Å and 3 Ho at 2.84 Å"}, "shortest_distances_of_other_pairs_Å": {"Li–Ho": 3.99}, "lowest_mixture_of_other_formulas": [{"formula": "Ho2Se3", "space_group": "Fddd", "share_of_atoms": 0.625, "formation_energy_eV_per_atom": -2.188, "structure_is_from": "the Materials Project"}, {"formula": "Li2Se", "space_group": "Fm-3m", "share_of_atoms": 0.375, "formation_energy_eV_per_atom": -1.429, "structure_is_from": "the Materials Project"}], "energy_above_that_mixture_meV_per_atom": -55}, "notes_on_the_results": {"notes": ["The formation energy is relative to bcc Li, hcp Ho (with weak ferromagnetic 5d moments in r²SCAN; another order or stacking of that metal may lie slightly lower) and trigonal Se.", "Learned potentials relaxed some other structures of this formula and put them higher, and DFT didn't calculate them, so one may still be lower. The nearest are in space groups I4_1/amd and P4/mmm, and are estimated to lie about 15 and 85 meV per atom higher.", "The relaxed crystal is itself among the listed phases, one from the Materials Project, and the Materials Project or the COD lists a sample in its space group.", "Formation energies here have false steps from one lanthanide to the next. The energy above the hull mostly cancels these steps. These calculations overstate the lanthanides' contraction. In our r²SCAN tests against measured cells, insulators' volumes were typically 2% too large with Pr or Nd and 1 to 2% too small with Dy to Tm, against 0.5% too large with Y, La or Lu.", "No moments survive from a start with parallel spins.", "The band gap is indirect, from a point near k = (0.04, 0.04, 0) to the zone-boundary point k = (0, 0.5, 1). The least direct gap lies at the zone-boundary point k = (0, 0.5, 1). Here k is in the reciprocal axes of the conventional cell."]}, "run_times": {"relaxation_and_ground_state": ["The learned potential PET-OMat, first guess at the structure, which DFT may not use (4 atoms): 10 s on 4 vCPUs (Intel Xeon).", "Our DFT code, r²SCAN single point, 2 runs (4 atoms): 6 s (108 k-points, spin-polarised) and 7 s (500 k-points) on 4 vCPUs (AMD EPYC).", "Our DFT code, r²SCAN relaxation (4 atoms, 108 k-points, 5 steps): 4 s on 4 vCPUs (AMD EPYC).", "Our DFT code, r²SCAN single point with band energies, 4 runs (4 atoms, 108 k-points): from 4 s (bands at 15 k-points) to 7 s (bands at 90 k-points) on 4 vCPUs (AMD EPYC), summing to 21 s.", "Together these used 3.2 vCPU-minutes."]}}